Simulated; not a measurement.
{"formula": "Y4InGa12", "space_group": "Im-3m", "property": "optical response and colour of a metal", "method": {"name": "r²SCAN", "program": "dft", "known_error": "In our tests on 21 metals, its reflectance near 633 nm missed the measured one by 4 percentage points in the median, but by 19 to 28 in copper, TiN and AuAl₂, and in an earlier test by 38 in VN."}, "notes": ["The spectrum is that of independent particles, without local fields or spin–orbit coupling. The free electrons' damping isn't calculated, but taken as 0.1 eV. The transitions between bands are smeared by 0.1 eV, and their lifetimes, which would smooth peaks and dips, are left out.", "A reflectance is a flat surface's at normal incidence, and the colour is that of its mirror reflection in daylight. They and ε are means over polarisations. The film is free-standing and has that mean ε, and the sunlight is AM1.5G. The sphere is far smaller than the wavelength, and a value for a range is a mean over photon energy. The dip is the lowest clear local minimum from 390 to 750 nm, and its place is only rough.", "The lowest plasmon is taken as the first energy at which ε₁ rises through zero with an ε₂ under 2, or under 5 if that zero is sharp. The strongest peak of energy loss can lie far higher. Over 8 eV ε₁ often grazes zero, so the plasmon can be many eV wide, and another zero could have counted. Its energy hasn't been tested against measurement."], "structure": {"cell": {"a": 8.746}, "sites": [["Y", "8c", 0.25, 0.25, 0.25], ["In", "2a", 0, 0, 0], ["Ga", "12d", 0.25, 0, 0.5], ["Ga", "12e", 0.321, 0, 0]], "relaxed_in": "r²SCAN", "starting_structure": "a calculated one from the Alexandria database"}, "values": {"unscreened_plasma_energy_of_free_electrons_eV": 4.53, "lowest_plasmon_eV": 13.85, "interband_onset_eV": null, "reflectance_percent": {"450 nm": 66, "550 nm": 71, "633 nm": 71, "650 nm": 70}, "permittivity_at_633_nm": {"ε1": -15, "ε2": 36}, "dip_in_reflectance": {"wavelength_nm": 720, "reflectance_percent": 68}, "interband_ε2": {"0.5 eV": 124, "0.75 eV": 63, "1 eV": 50, "1.25 eV": 49, "1.5 eV": 42, "2 eV": 35, "3 eV": 16, "5 eV": 6.8}, "plasmonic_quality_−ε1/ε2_at_633_nm": 0.42, "colour_CIELAB": {"L*": 87, "a*": 0, "b*": 3, "C*": 3}, "sunlight_absorbed_by_an_opaque_piece_percent": 29, "daylight_through_a_10_nm_film_percent": 14, "absorption_of_a_small_sphere_in_water_um2_per_um3": {"400 to 700 nm": 10, "700 to 1350 nm": 3.1}, "mean_interband_ε2_from_800_to_2500_nm": 59}, "ground_state": {"method": "r²SCAN", "program": "dft", "energy_above_hull_meV_per_atom": 47, "magnetic_order": "none"}, "notes_on_the_results": {"notes": ["With the transitions between bands, the lowest plasmon lies at 13.85 eV, where the mean ε₁ rises through zero and ε₂, with the free electrons' part, is 0.11.", "The mean ε₂ of the transitions between bands is already over 1 at 0.3 eV, the lowest energy that is looked at, so no onset is given. A clear window, in which it stays under 1 just above the plasmon, is looked for only where the plasmon lies under 5 eV.", "The absorption of a small sphere of it in water has no strong, clear peak between 0.5 and 5 eV, but rises to 75 μm² per μm³ by 5 eV. The sphere's plasmon needs ε₁ near −3.5 and a small ε₂."]}, "run_times": {"this_property": ["r²SCAN single point with independent-particle optics (17 atoms, 6×6×6 k-mesh, 225 bands, k·p interpolation between the k-points): 2.2 min on 4 vCPUs (Intel Xeon)."]}}